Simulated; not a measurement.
{"formula": "RbEuW2O8", "space_group": "C2/c", "property": "magnetic ground state among collinear orders", "method": {"name": "r²SCAN", "program": "dft", "known_error": "On compounds whose moments are Eu's in our tests, it told rightly whether a magnet has a net moment or is an antiferromagnet in 40 of 65, gave a net moment to 25 of the 51 antiferromagnets, and gave moments to all 6 that have no magnetic order. Its competing phases and elements may have used any of our builds. Put on one zero, their energies agreed within 0.13 meV per atom in nine of ten, but about one magnetic run in fifty ended in another state."}, "notes": ["The moments are spins alone, and a site's is that within a sphere whose radius is about 0.4 of its atom's shortest bond.", "The values with spin–orbit coupling rest on a further run, with no atom moved and the spins started along c. All the others leave it out.", "r²SCAN puts Eu's filled 4f levels too high, which narrows the gap of a compound of divalent Eu or closes it, and its volume can be 5% too small. It also binds trivalent Eu too weakly, by about 0.6 eV for each Eu atom beyond its usual error, in our test against measurement.", "Beside the open 4f shell of trivalent Ce, Eu or Yb, the gap in r²SCAN usually opens at the 4f levels, and was 4 to 8 times too narrow in our tests on five oxides."], "caution": "Some of these results are doubtful; see the notes after them.", "structure": {"cell": {"a": 10.733, "b": 10.59, "c": 7.627, "beta": 130.47}, "sites": [["Rb", "4e", 0, 0.1978, 0.25], ["Eu", "4e", 0, 0.772, 0.25], ["W", "8f", 0.1938, 0.4991, 0.7319], ["O", "8f", 0.0246, 0.3937, 0.9736], ["O", "8f", 0.1305, 0.0778, 0.6943], ["O", "8f", 0.1879, 0.4297, 0.4374], ["O", "8f", 0.2287, 0.1566, 0.1344]], "relaxed_in": "r²SCAN", "starting_structure": "a calculated one from the Materials Project"}, "values": {"magnetic_order": "antiferromagnetic", "net_moment_μB_per_formula_unit": 0.0, "site_moments_μB": {"Eu": [5.94, -5.94]}, "with_spin_orbit": {"sizes_of_spin_moments_μB": {"Eu": 5.91}}, "without_it_on_the_same_k_points": {"sizes_of_spin_moments_μB": {"Eu": 5.94}}}, "ground_state": {"method": "r²SCAN", "program": "dft", "energy_above_hull_meV_per_atom": 0}, "notes_on_the_results": {"notes": ["By their coarse meshes of k-points, the list's energies can be several meV off.", "Its Eu has a moment of about 6 μB, which marks it as trivalent, or nearly so. The real trivalent ion has no moment in its ground state, since its orbital moment, which is left out here, cancels its spin. r²SCAN also puts its one empty majority-spin 4f level at or just above the Fermi level, which closes any real gap or makes it far too narrow.", "Spins are parallel out to 4.12 Å, and opposed in half of the Eu–Eu pairs at 6.15 Å and in half at 6.91 Å. The spins form alternating (1 1 −1) layers, 6.2 Å apart.", "This is the lowest state found from nine collinear starts. The list's distances and energies, per Eu, are from rougher runs with fewer k-points, on the structure relaxed from parallel spins. With the full k-points, and relaxed only where that promised a gain, this state lies 2.2 meV per Eu below parallel spins. Relaxing this order promised next to no gain, so its structure is the one to which the parallel start relaxed. The list leaves out further states, from −6.1 up."]}}